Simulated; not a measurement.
{"formula": "Nb12MoIn3", "space_group": "Pmmm", "property": "optical response and colour of a metal", "method": {"name": "r²SCAN", "program": "dft", "known_error": "In our tests on 21 metals, its reflectance near 633 nm missed the measured one by 4 percentage points in the median, but by 19 to 28 in copper, TiN and AuAl₂, and in an earlier test by 38 in VN."}, "notes": ["The spectrum is that of independent particles, without local fields or spin–orbit coupling. The free electrons' damping isn't calculated, but taken as 0.1 eV. The transitions between bands are smeared by 0.1 eV, and their lifetimes, which would smooth peaks and dips, are left out.", "A reflectance is a flat surface's at normal incidence, and the colour is that of its mirror reflection in daylight. They and ε are means over polarisations. The film is free-standing and has that mean ε, and the sunlight is AM1.5G. The sphere is far smaller than the wavelength, and a value for a range is a mean over photon energy.", "The lowest plasmon is taken as the first energy at which ε₁ rises through zero with an ε₂ under 2, or under 5 if that zero is sharp. The strongest peak of energy loss can lie far higher. Over 8 eV ε₁ often grazes zero, so the plasmon can be many eV wide, and another zero could have counted. Its energy hasn't been tested against measurement."], "values": {"unscreened_plasma_energy_of_free_electrons_eV": 2.88, "least_unscreened_plasma_energy_over_polarisations_eV": 2.73, "polarisation_of_plasmon_and_onset": "none, as they are those of the mean ε", "lowest_plasmon_eV": 19.65, "interband_onset_eV": null, "reflectance_percent": {"450 nm": 57, "550 nm": 61, "633 nm": 63, "650 nm": 64}, "permittivity_at_633_nm": {"ε1": -6.5, "ε2": 28}, "interband_ε2": {"0.5 eV": 144, "0.75 eV": 80, "1 eV": 55, "1.25 eV": 45, "1.5 eV": 38, "2 eV": 27, "3 eV": 17, "5 eV": 11}, "plasmonic_quality_−ε1/ε2_at_633_nm": 0.23, "colour_CIELAB": {"L*": 82, "a*": 1, "b*": 4, "C*": 4}, "sunlight_absorbed_by_an_opaque_piece_percent": 34, "daylight_through_a_10_nm_film_percent": 18, "width_of_hyperbolic_range_eV": 0.0, "absorption_of_a_small_sphere_in_water_um2_per_um3": {"400 to 700 nm": 12, "700 to 1350 nm": 3.5}, "mean_interband_ε2_from_800_to_2500_nm": 65}, "structure": {"cell": {"a": 5.267, "b": 5.3, "c": 10.554}, "sites": [["Nb", "2i", 0.2593, 0, 0], ["Nb", "2j", 0.2506, 0, 0.5], ["Nb", "2r", 0, 0.5, 0.1181], ["Nb", "2r", 0, 0.5, 0.3719], ["Nb", "4v", 0.5, 0.2583, 0.2433], ["Mo", "1f", 0.5, 0.5, 0], ["In", "1h", 0.5, 0.5, 0.5], ["In", "2q", 0, 0, 0.2494]], "relaxed_in": "r²SCAN", "starting_structure": "a calculated one from the Alexandria database"}, "ground_state": {"method": "r²SCAN", "program": "dft", "energy_above_hull_meV_per_atom": 14, "magnetic_order": "none"}, "notes_on_the_results": {"notes": ["The free electrons' plasma energy is 2.88 eV (3.0 along a, 2.7 along b and 2.9 along c). With the transitions between bands, the lowest plasmon lies at 19.65 eV, where the mean ε₁ rises through zero and ε₂, with the free electrons' part, is 0.48.", "The mean ε₂ of the transitions between bands is already over 1 at 0.3 eV, the lowest energy that is looked at, so no onset is given. A clear window, in which it stays under 1 just above the plasmon, is looked for only where the plasmon lies under 5 eV.", "At 633 nm, depending on the polarisation, it reflects 65% along a, 62% along b and 62% along c, a contrast of 3 points.", "The absorption of a small sphere of it in water has no strong, clear peak between 0.5 and 5 eV, but rises to 50 μm² per μm³ by 5 eV. The sphere's plasmon needs ε₁ near −3.5 and a small ε₂."]}, "run_times": {"this_property": ["r²SCAN single point with independent-particle optics (16 atoms, 196 k-points, 98-point k-mesh for the optics, 258 bands, k·p interpolation between the k-points): 3.5 min on 4 vCPUs (Intel Xeon)."]}}